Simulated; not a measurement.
{"material": "amorphous SiO₂/largely crystalline HfO₂ with an oxide layer of 75% Yb and 25% In", "family": "dipole layers between amorphous silica and largely crystalline hafnia", "design": {"dopant": "Yb", "codopant": "In", "share": 25}, "added_cations_1e14_per_cm2": {"In": 1.81, "Yb": 5.44}, "method": "Learned potentials made this structure. NEP89 quenched the two films, and PET-MAD relaxed them, and then, with every mass set to 25 u, melted the middle of the stack at 5000 K, held it at 3200 K for 4.5 ps, cooled it to 1400 K in 9 ps and then to 100 K, and relaxed it. r²SCAN in VASP at 420 eV (PAW, Γ point, dipole correction) then relaxed it for up to 12 steps, towards 0.12 eV/Å. Atoms tagged 0 stayed where the potentials put them, and those tagged 2 moved as one body. A threshold shift is the vacuum step of a blank, which is the same stack with a layer of HfO₂, less this stack's. The learned potential is poor for open 4f shells, so it melted Lu in place of Yb, and only the DFT relaxation tells the two apart. There Yb is trivalent, with its 4f electrons held in the core, so their levels are left out of the gap. Our DFT code has no PAW file of Eu, Gd or Yb with 4f in the core, so VASP calculated these cells. The undoped ones are our DFT code's.", "check_against_measurements": "This method missed its check: for six elements, differences between mean shifts were 0.32 V off, where 0.25 was allowed and predicting no change gives 0.44. That supports a large change's direction, and not its size. The other quantities are unchecked. No measured shift was compared for In. No measured shift was compared for Yb.", "limits": "There is no silicon channel, gate metal or fixed charge, and the layer was put at the interface by hand. The potentials have no explicit long-range electrostatics. PET-MAD's energies favour large dipoles more than r²SCAN's do, so it probably exaggerates differences between layers. The slab's free faces can set its gap. The melt's height is fixed by an assumed volume for each oxide, which the added thickness mostly repeats.", "note": "This is one small glass. Its step scatters from glass to glass by 0.6 to 1.2 V, depending on the layer, so only the mean of many is a prediction. A state's shares are of its weight inside VASP's PAW spheres, and another division would give other shares.", "zero_of_the_shifts": "The blank only adds HfO₂ to HfO₂, which should shift nothing, yet its vacuum step lies 0.26 ± 0.05 V from that of the stack with no layer, for an unknown cause. So the zero of these shifts is unsure by about that much, and those from the blank were mostly more negative than the measured ones. This layer's mean shift is negative from the blank and positive from the stack with no layer, so the calculation doesn't show which way it moves a threshold.", "threshold_shift_of_all_cells_V": {"mean": -0.165, "standard_error": 0.072, "cells": 125, "mean_from_the_stack_with_no_layer": 0.103}, "r2SCAN": {"vacuum_step_hafnia_less_silica_eV": -1.04, "slab_gap_eV": 4.236, "highest_filled_state_shares": {"Si": 0.0, "O": 0.89, "Hf": 0.04, "Yb": 0.05, "In": 0.02}, "lowest_empty_state_shares": {"Si": 0.03, "O": 0.37, "Hf": 0.18, "Yb": 0.04, "In": 0.39}, "threshold_shift_V": -0.576, "largest_force_left_eV_per_angstrom": 0.17, "dopants": {"In": {"effective_coordination_number": 5.68, "oxygen_bond_angstrom": 2.173, "share_of_its_oxygens_on_Si": 0.42, "share_of_its_oxygens_on_Hf": 0.67}, "Yb": {"effective_coordination_number": 5.19, "oxygen_bond_angstrom": 2.195, "share_of_its_oxygens_on_Si": 0.59, "share_of_its_oxygens_on_Hf": 0.56}}, "Si_O_Si_bridges": 39, "oxygens_on_one_Si": 18, "O_O_bonds": 0}, "structure_from_the_learned_potentials": {"cell_angstrom": [10.5, 10.5, 29.0], "elements": "Si O Si O O O O O O Si O O O O Si Si O Si O Si O O O O Si O Si Si O O Si O O Si Si Si O O O Si O Si O O O Si Si Si Si O O O O O O O O O O O Si Si O O Si O O Si O O O O Hf O O O O O O O O O O O Hf Hf Hf O Hf O O O O O Hf Hf O O Hf O Hf O O O Hf O O O O Hf Hf O O Hf O O O O Hf Hf O O Hf Hf O O Hf O O Hf O O O Hf Hf O O O Hf O Hf O Hf O Yb O O O O O Yb O O Yb O Yb O O O Yb O Yb In In", "tags": "11101010110010101110000110000110000010011010110111100110111000100001110011112122211211121222111221212222121122212221211121121112211112211221222211111111111111111111", "positions_angstrom": [[1.826, 7.841, 13.25], [10.364, 1.135, 10.469], [9.118, 5.2, 15.108], [9.895, 1.526, 6.302], [8.28, 2.629, 11.469], [2.95, 8.216, 5.58], [2.924, 8.868, 13.86], [3.954, 6.67, 9.005], [2.003, 2.542, 10.551], [9.515, 1.646, 11.801], [7.539, 0.433, 5.534], [5.524, 9.154, 5.505], [9.476, 6.757, 15.392], [8.316, 4.594, 7.946], [7.617, 9.807, 11.624], [4.426, 3.384, 8.828], [2.939, 4.011, 12.57], [6.952, 5.341, 8.574], [0.287, 8.239, 13.652], [0.412, 2.685, 6.845], [1.203, 8.597, 7.491], [1.874, 0.763, 8.469], [1.94, 2.366, 6.429], [6.308, 6.716, 7.897], [5.504, 8.226, 16.008], [10.326, 4.081, 6.28], [7.068, 9.426, 5.975], [8.041, 10.284, 8.575], [0.317, 2.795, 8.474], [5.728, 8.071, 10.05], [10.029, 8.281, 15.102], [9.375, 7.399, 7.526], [2.1, 6.208, 7.074], [9.219, 7.242, 5.908], [4.06, 9.236, 6.235], [2.875, 1.327, 7.279], [10.475, 2.385, 12.875], [3.12, 4.274, 8.5], [8.546, 5.795, 5.583], [6.561, 7.12, 11.083], [6.36, 10.297, 12.506], [1.636, 7.568, 6.302], [7.694, 8.16, 11.666], [5.764, 4.244, 8.475], [7.238, 5.811, 10.173], [3.294, 2.738, 11.552], [8.265, 1.59, 6.411], [5.12, 7.679, 8.587], [0.759, 6.858, 10.725], [4.496, 3.125, 10.45], [7.576, 10.235, 10.08], [0.289, 7.352, 5.375], [3.415, 0.221, 6.236], [0.033, 5.796, 11.669], [1.866, 7.671, 11.64], [9.588, 9.929, 8.239], [4.75, 6.862, 15.491], [3.649, 1.418, 12.369], [8.854, 0.154, 12.352], [7.849, 1.303, 7.989], [10.303, 8.498, 8.289], [2.657, 5.803, 8.549], [1.511, 5.96, 9.618], [7.112, 9.356, 7.607], [8.732, 4.411, 6.402], [4.313, 8.902, 7.786], [8.168, 8.371, 5.374], [1.024, 1.767, 9.523], [0.726, 0.966, 16.038], [10.439, 7.978, 9.832], [4.19, 2.051, 7.925], [7.878, 3.098, 5.909], [4.083, 10.021, 18.339], [6.049, 9.024, 14.74], [0.763, 8.612, 16.151], [7.896, 4.574, 16.012], [0.761, 4.268, 23.625], [6.043, 3.932, 13.668], [4.262, 4.269, 23.625], [0.762, 9.518, 23.626], [9.514, 1.859, 21.616], [4.213, 0.75, 20.008], [4.358, 3.167, 19.382], [7.762, 9.516, 23.625], [6.184, 2.995, 15.441], [4.279, 4.494, 17.813], [6.055, 7.164, 19.433], [4.263, 9.517, 23.625], [2.707, 7.199, 19.504], [6.013, 9.834, 21.806], [6.01, 1.861, 21.616], [9.513, 9.834, 21.805], [8.897, 9.39, 15.289], [5.931, 0.42, 18.074], [0.749, 4.712, 18.369], [2.511, 8.367, 23.196], [4.259, 7.077, 23.563], [4.217, 5.889, 19.905], [9.513, 3.117, 23.198], [9.276, 0.928, 17.714], [4.263, 5.702, 22.095], [7.764, 4.268, 23.626], [7.765, 7.075, 23.566], [4.264, 1.827, 23.573], [0.708, 10.197, 17.645], [2.512, 4.586, 21.807], [7.525, 8.435, 19.725], [2.591, 0.81, 17.963], [9.513, 4.581, 21.803], [6.013, 3.117, 23.199], [9.513, 8.366, 23.197], [7.82, 0.745, 19.97], [0.762, 7.075, 23.57], [4.264, 0.455, 22.1], [2.506, 7.113, 21.612], [2.212, 6.411, 14.062], [0.763, 1.826, 23.571], [0.705, 0.742, 19.755], [7.766, 4.658, 18.16], [9.834, 2.259, 16.061], [2.514, 1.864, 21.618], [2.174, 8.794, 18.366], [9.504, 2.015, 19.501], [2.512, 3.119, 23.2], [2.364, 3.56, 17.905], [4.423, 8.426, 19.524], [2.484, 2.155, 19.471], [6.014, 4.584, 21.808], [6.013, 7.11, 21.614], [6.069, 1.968, 19.415], [6.19, 3.143, 17.565], [0.902, 6.156, 19.864], [5.98, 5.676, 18.006], [7.764, 0.452, 22.098], [0.762, 5.704, 22.096], [10.463, 4.21, 15.336], [8.081, 1.896, 15.18], [7.762, 1.825, 23.568], [0.764, 0.454, 22.099], [9.758, 9.0, 18.341], [7.765, 5.701, 22.096], [9.516, 7.11, 21.614], [6.012, 8.367, 23.196], [2.514, 9.838, 21.809], [4.401, 5.348, 13.838], [5.506, 1.234, 14.896], [0.724, 3.351, 19.848], [4.145, 9.085, 16.504], [4.462, 4.136, 15.815], [7.688, 5.866, 19.922], [4.446, 10.442, 13.555], [2.618, 6.095, 17.707], [9.505, 5.786, 18.021], [7.425, 4.383, 12.145], [7.769, 3.213, 19.575], [9.37, 7.325, 19.495], [5.837, 6.265, 12.242], [6.443, 8.201, 17.347], [8.854, 4.956, 13.536], [2.656, 7.587, 16.03], [9.736, 3.337, 17.817], [0.714, 4.368, 13.056], [7.436, 0.057, 14.43], [7.801, 9.842, 18.218]]}, "structure_after_r2SCAN": {"cell_angstrom": [10.5, 10.5, 29.0], "elements": "Si O Si O O O O O O Si O O O O Si Si O Si O Si O O O O Si O Si Si O O Si O O Si Si Si O O O Si O Si O O O Si Si Si Si O O O O O O O O O O O Si Si O O Si O O Si O O O O Hf O O O O O O O O O O O Hf Hf Hf O Hf O O O O O Hf Hf O O Hf O Hf O O O Hf O O O O Hf Hf O O Hf O O O O Hf Hf O O Hf Hf O O Hf O O Hf O O O Hf Hf O O O Hf O Hf O Hf O Yb O O O O O Yb O O Yb O Yb O O O Yb O Yb In In", "tags": "11101010110010101110000110000110000010011010110111100110111000100001110011112122211211121222111221212222121122212221211121121112211112211221222211111111111111111111", "positions_angstrom": [[1.736, 7.757, 13.056], [10.459, 1.07, 10.55], [9.128, 5.094, 14.852], [9.895, 1.526, 6.302], [8.42, 2.537, 11.407], [2.95, 8.216, 5.58], [2.852, 8.731, 13.705], [3.954, 6.67, 9.005], [1.986, 2.567, 10.532], [9.57, 1.52, 11.879], [7.539, 0.433, 5.534], [5.524, 9.154, 5.505], [9.357, 6.675, 15.074], [8.316, 4.594, 7.946], [7.594, 9.761, 11.578], [4.426, 3.384, 8.828], [2.956, 3.91, 12.517], [6.944, 5.351, 8.523], [0.182, 8.203, 13.368], [0.412, 2.685, 6.845], [1.203, 8.597, 7.491], [1.874, 0.763, 8.469], [1.94, 2.366, 6.429], [6.281, 6.709, 7.837], [5.555, 8.026, 15.604], [10.326, 4.081, 6.28], [7.068, 9.426, 5.975], [8.041, 10.284, 8.575], [0.317, 2.795, 8.474], [5.75, 8.059, 10.018], [9.974, 8.169, 14.847], [9.375, 7.399, 7.526], [2.1, 6.208, 7.074], [9.219, 7.242, 5.908], [4.06, 9.236, 6.235], [2.875, 1.327, 7.279], [10.422, 2.2, 13.116], [3.12, 4.274, 8.5], [8.546, 5.795, 5.583], [6.578, 7.091, 11.041], [6.3, 10.31, 12.339], [1.636, 7.568, 6.302], [7.698, 8.121, 11.642], [5.764, 4.244, 8.475], [7.276, 5.827, 10.095], [3.306, 2.647, 11.506], [8.265, 1.59, 6.411], [5.117, 7.676, 8.568], [0.723, 6.834, 10.633], [4.514, 3.08, 10.437], [7.593, 10.224, 10.062], [0.289, 7.352, 5.375], [3.415, 0.221, 6.236], [0.044, 5.764, 11.593], [1.887, 7.644, 11.455], [9.588, 9.929, 8.239], [4.736, 6.683, 15.18], [3.613, 1.292, 12.273], [8.841, 0.054, 12.354], [7.849, 1.303, 7.989], [10.303, 8.498, 8.289], [2.657, 5.803, 8.549], [1.439, 5.929, 9.524], [7.112, 9.356, 7.607], [8.732, 4.411, 6.402], [4.313, 8.902, 7.786], [8.168, 8.371, 5.374], [1.02, 1.752, 9.521], [0.872, 0.78, 15.634], [10.38, 7.976, 9.822], [4.19, 2.051, 7.925], [7.878, 3.098, 5.909], [4.232, 9.807, 17.903], [6.139, 8.754, 14.313], [0.763, 8.417, 15.822], [7.892, 4.423, 15.674], [0.879, 4.046, 23.138], [6.072, 3.765, 13.379], [4.381, 4.046, 23.138], [0.88, 9.295, 23.139], [9.632, 1.637, 21.129], [4.349, 0.522, 19.546], [4.46, 2.937, 18.984], [7.88, 9.294, 23.138], [6.244, 2.845, 15.151], [4.366, 4.325, 17.501], [6.182, 6.974, 18.97], [4.382, 9.294, 23.138], [2.808, 6.975, 19.046], [6.131, 9.612, 21.319], [6.129, 1.639, 21.129], [9.632, 9.611, 21.318], [8.855, 9.27, 15.219], [6.072, 0.196, 17.635], [0.842, 4.467, 17.873], [2.63, 8.144, 22.709], [4.377, 6.854, 23.076], [4.302, 5.652, 19.426], [9.632, 2.895, 22.711], [9.431, 0.713, 17.242], [4.381, 5.48, 21.608], [7.883, 4.045, 23.139], [7.883, 6.853, 23.079], [4.382, 1.605, 23.086], [0.844, 10.036, 17.244], [2.63, 4.364, 21.32], [7.66, 8.212, 19.216], [2.734, 0.583, 17.534], [9.632, 4.359, 21.316], [6.131, 2.894, 22.712], [9.632, 8.144, 22.71], [7.944, 0.519, 19.496], [0.881, 6.853, 23.083], [4.382, 0.232, 21.613], [2.625, 6.89, 21.125], [2.05, 6.295, 13.832], [0.882, 1.604, 23.084], [0.847, 0.54, 19.297], [7.865, 4.429, 17.787], [9.99, 2.077, 15.505], [2.633, 1.642, 21.13], [2.337, 8.553, 17.853], [9.62, 1.797, 19.014], [2.631, 2.896, 22.713], [2.484, 3.344, 17.475], [4.527, 8.182, 19.06], [2.6, 1.946, 19.009], [6.132, 4.362, 21.32], [6.132, 6.888, 21.127], [6.198, 1.734, 18.974], [6.295, 2.947, 17.227], [1.013, 5.918, 19.387], [6.098, 5.464, 17.597], [7.882, 0.23, 21.611], [0.88, 5.481, 21.609], [10.543, 4.199, 15.1], [8.114, 1.773, 14.905], [7.881, 1.603, 23.081], [0.882, 0.232, 21.612], [9.964, 8.838, 18.056], [7.883, 5.479, 21.609], [9.634, 6.887, 21.127], [6.131, 8.145, 22.709], [2.632, 9.616, 21.321], [4.459, 5.164, 13.629], [5.523, 1.067, 14.742], [0.816, 3.128, 19.358], [4.252, 9.008, 16.014], [4.55, 3.971, 15.508], [7.802, 5.656, 19.478], [4.408, 10.289, 13.446], [2.715, 5.874, 17.289], [9.596, 5.551, 17.565], [7.451, 4.267, 11.92], [7.912, 2.976, 19.161], [9.502, 7.092, 19.03], [5.838, 6.18, 12.133], [6.477, 7.996, 16.94], [8.904, 4.788, 13.287], [2.699, 7.496, 15.735], [9.837, 3.097, 17.325], [0.767, 4.354, 12.946], [7.392, -0.076, 14.303], [7.985, 9.623, 17.713]]}, "run_times": ["melt and quench of 2 cells with the learned potential PET-MAD, 64 runs (164 atoms): 4,088 to 6,541 s each on 4 vCPUs (AMD EPYC).", "r²SCAN relaxation in VASP, 127 runs (164 atoms): 902 to 9,894 s each on 16 vCPUs (AMD EPYC, Intel Xeon).", "HSE06 single point in VASP, 4 runs (164 atoms): 1,234 to 2,274 s each on 16 vCPUs (AMD EPYC).", "r²SCAN relaxation in VASP, with no result as it passed its time limit: 24,004 s on 16 vCPUs (AMD EPYC)."]}